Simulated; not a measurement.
{"formula": "AuZr2S4", "space_group": "Fd-3m", "property": "Mössbauer parameters", "of": {"nucleus": "197Au"}, "method": {"name": "r²SCAN", "program": "dft", "known_error": "In our tests on ten salts, and no alloy, its splittings missed the measured ones by 0.4 mm/s on average, and by as much where they were small."}, "notes": ["The parameters are for atoms at rest. They are calculated with harder PAW data than usual. Velocities are for the γ ray of 77.3 keV.", "The line was fitted to shifts from −1.47 to +2.45 mm/s, so one outside that range may be further off.", "The values leave out spin–orbit coupling."], "structure": {"origin_choice": 2, "cell": {"a": 10.67}, "sites": [["Au", "8a", 0.125, 0.125, 0.125], ["Zr", "16d", 0.5, 0.5, 0.5], ["S", "32e", 0.2576, 0.2576, 0.2576]], "relaxed_in": "r²SCAN", "starting_structure": "a guess, made by putting other elements into another crystal's structure, and relaxing or resizing it with learned potentials"}, "values": {"sites": {"Au": {"isomer_shift_mm_per_s": null, "quadrupole_splitting_mm_per_s": 0}}}, "ground_state": {"method": "r²SCAN", "program": "dft", "energy_above_hull_meV_per_atom": 136, "magnetic_order": "none"}, "notes_on_the_results": {"notes": ["At Au the isomer shift comes out as −1.92 mm/s.", "By Löwdin's projections, Au's d orbitals hold 9.72 electrons. These counts move charge from anions to cations, so they compare only between sites with like neighbours, and to about 0.03 electron.", "The isomer shift is against a source in Pt, from the density at the nucleus by a straight line that is fitted to the measured shifts of 12 sites. It misses those by nearly a fifth of their range, so the shift isn't given as a value."]}, "run_times": {"this_property": ["r²SCAN single point with electric field gradients, 2 runs (14 atoms, 800 eV cutoff): 89 s (7×7×7 k-mesh) and 2.4 min (9×9×9 k-mesh) on 4 vCPUs (Intel Xeon).", "r²SCAN single point (14 atoms, 7×7×7 k-mesh): 35 s on 4 vCPUs (Intel Xeon).", "Together these used 18 vCPU-minutes."]}}